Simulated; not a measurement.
{"step": "ZrF2* → ZrF* + F*", "face": "D0₂₃-ZrAl₃(110)", "about": "Part of a network of reactions for the thermal atomic layer deposition of ZrAl3 on itself. The slab was cut from the crystal at rev-vdW-DF2's lattice (a = 4.007, c = 17.296 Å), and is 8.6 Å thick, with its lowest 57% of atoms held and Al outermost. In rev-vdW-DF2 it had the lowest surface energy of 26 endings of 5 low-index faces that aren't polar, each in its smallest cell, at chemical potentials midway between those of the film's equilibria with its two neighbouring solids. In rev-vdW-DF2's tests of this slab with Cl, CO and an adatom, a finer k-mesh than the energies' moved an energy of adsorption by up to 0.03 eV (1.9%), a wider cell (where the site was the same) by 0.01 eV (0.7%), and more held layers by 0.05 eV (3.6%), where the percentages are of those energies' mean size. The film is taken to be this form of the crystal, though it may grow in another, or be amorphous.", "method": "Plane-wave PAW DFT in our DFT code. rev-vdW-DF2 made the structures and vibrations, from starts that learned potentials proposed, and r²SCAN+rVV10, optB88-vdW and RPBE are single points on those structures. optB88-vdW is close kin to rev-vdW-DF2, so their agreement shows little, and RPBE has no dispersion, so it binds large fragments too weakly. A star marks what is adsorbed. Each fragment is alone in its cell on a clean face, where a film that grows is crowded and rough. Energies are electronic, with no zero-point energy unless they say so. The slab is Al66Zr18, with its lowest 48 atoms held, in a cell of 1.47 nm² by 25 Å, with a dipole correction. Its k-mesh is 2×2 shifted for structures and 3×3 shifted for energies, which are extrapolated from a Gaussian smearing of 0.2 eV. Each energy had a search for lower electronic states. rev-vdW-DF2's also tested for a magnet, and the other methods have spin only where it found one. Wavenumbers are with the slab held still, so by the reduced mass the stretch of a bond to one of its atoms is too low, by up to about half where that atom is much the lighter. Reactants and products are each at their lowest found, and apart, from runs that aren't among those timed here. Atoms count as bonded within 1.22 times the sum of their covalent radii plus 0.1 Å, and hollows of different stacking aren't told apart.", "search": "The learned potential PET-MAD began 18 scans and 40 guesses with the bonds half made, and refined the lowest, which it also tried at 24 other places. Another learned potential climbed from 32 copies of the lowest tops. DFT tried 4 of the lowest paths, and a lower one may exist. Moves between sites and conformers are taken to be faster than the step. One calculator jumped between all these structures, which is the likely cause of any warning on its trajectory's energy.", "known_errors": ["Against 15 barriers of small molecules on Ru, Rh, Ir and NiAl, derived from measurements (three are those of functionals that match molecular beams, one of them RPBE), the mean absolute error was 0.41 eV (46% of the mean size) in rev-vdW-DF2, 0.50 (55%) in r²SCAN+rVV10, 0.35 (39%) in optB88-vdW and 0.16 (18%) in RPBE. On average rev-vdW-DF2 put the 7 from the gas 0.56 eV (77%) too low, the 5 splittings on the surface 0.29 eV (31%) too low and the 3 recombinations 0.28 eV (22%) too high. In rev-vdW-DF2, 29 differences between them of over 0.2 eV (0.87 on average) were 58% off, and 86% had the right sign. So rev-vdW-DF2 missed our pass mark (0.2 eV and 25%, with differences under 50% off and 85% right in sign). RPBE met it. Trends between faces are barely tested. No measured case had a halogen, a precursor or a large ligand, or was on Mo or a silicide.", "In all 26 whole reactions that were checked against tabulated enthalpies (of metal halides, carbonyls and RuO₄), all four methods put the way from the gaseous precursor to the film too far uphill, by a mean 1.6 to 1.9 eV a molecule (47% to 57% of the mean size). Their spread doesn't show this error, and how it's shared among the steps is unknown.", "A random 162 steps were searched again on PET-MAD alone, about three times as hard and from another seed. In rev-vdW-DF2 its top was over 0.1 eV lower (about 14% of a typical barrier) in 24, and that much higher in 11. Only 10 of the lower ones were converged saddles that lead to the products, and those were at most 0.5 eV lower.", "As a test of the program alone, VASP made r²SCAN+rVV10 single points on the same structures for 1099 steps of smaller fragments without spin. Its barriers differed from our DFT code's by a mean 0.004 eV (0.6% of their mean size), and by at most 0.03."], "outcome": "The top is a saddle that was converged on DFT's forces, with a negative curvature along its mode. DFT relaxations from its two sides gave the structures before and after it. Those could stop at 0.05 eV/Å, so either may be a shelf and no true minimum.", "top_above_the_reactants_eV": {"rev-vdW-DF2": 0.91, "r²SCAN+rVV10": 1.05, "optB88-vdW": 0.88, "RPBE": 0.82, "range": "0.23 eV, 25% of their mean size (0.17 eV without RPBE)"}, "reaction_energy_eV": {"rev-vdW-DF2": 0.15, "r²SCAN+rVV10": 0.18, "optB88-vdW": 0.15, "RPBE": 0.12, "range": "0.06 eV, 40% of their mean size (0.03 eV without RPBE)", "signs": "agree"}, "rates": {"about": "By transition-state theory, at kT/h over the highest in free energy of the top and the two sides, with no tunnelling, diffusion or count of equivalent paths. Where two fragments meet, a constant is per site, and is to be multiplied by both coverages. The adsorbate's atoms vibrate harmonically on a rigid slab, with imaginary modes and those under 50 cm⁻¹ raised to that, which understates the entropy of what is loosely bound.", "°C": [200, 300, 400], "forward": {"rev-vdW-DF2_zero_point_change_to_the_top_eV": -0.01, "rev-vdW-DF2_prefactor_over_the_top_at_300_°C_per_s": "8.3e+12", "log10_rate_constant_per_s": {"rev-vdW-DF2": [3.3, 5.0, 6.2], "r²SCAN+rVV10": [1.9, 3.8, 5.2], "optB88-vdW": [3.7, 5.3, 6.4], "RPBE": [4.3, 5.8, 6.9], "range": [2.4, 2.0, 1.7], "range_without_RPBE": [1.8, 1.5, 1.2]}}, "backward": {"rev-vdW-DF2_zero_point_change_to_the_top_eV": -0.01, "rev-vdW-DF2_prefactor_over_the_top_at_300_°C_per_s": "8.1e+12", "log10_rate_constant_per_s": {"rev-vdW-DF2": [4.8, 6.2, 7.2], "r²SCAN+rVV10": [3.7, 5.4, 6.5], "optB88-vdW": [5.3, 6.6, 7.6], "RPBE": [5.5, 6.8, 7.7], "range": [1.8, 1.4, 1.2], "range_without_RPBE": [1.6, 1.2, 1.1]}}}, "in_rev-vdW-DF2": {"apart": {"ZrF2*": "Zr to 5 Al; F to 1 Al", "ZrF*": "Zr to 5 Al", "F*": "F to 2 Al"}, "along_the_path": {"before": {"eV_against_the_top_on_the_structures_mesh": -0.81, "parting_Zr1–F2_Å": 2.1, "bonded": "Zr to 5 Al; F to 1 Al"}, "top": {"eV_against_the_top_on_the_structures_mesh": 0.0, "parting_Zr1–F2_Å": 3.91, "bonded": "Zr to 5 Al; F to 1 Al"}, "after": {"eV_against_the_top_on_the_structures_mesh": -0.23, "parting_Zr1–F2_Å": 4.4, "bonded": "Zr to 5 Al; F to 2 Al and 1 Zr"}}, "at_the_top": {"bonds_to_the_slab_Å": {"Zr1–Al(s)": [2.82, 2.87, 2.88, 2.9, 2.92], "F2–Al(s)": [1.72]}, "own_bonds_Å": {"Zr1–F3": 1.93}, "bader_charge_e": -0.31, "bader_charges_e": {"Zr1": 1.3, "F2": -0.92, "F3": -0.69}, "work_function_eV": {"clean": 4.21, "with_it": 4.88}, "largest_move_of_a_slab_atom_Å": 0.42, "wavenumbers_cm-1": "11 50 71 80 121 143 163 521 608", "structure_Å": "Zr1 0.00 0.00 1.29; F2 3.80 -0.88 1.65; F3 -0.14 0.15 3.20; Al(s) 0.12 -0.02 -1.52; Al(s) 0.67 -2.53 0.10; Al(s) 2.69 -0.56 0.37; Al(s) -0.40 2.49 -0.19; Al(s) -2.42 0.48 -0.20"}}, "doubts": ["Some of these results are doubtful; see the notes after them."], "notes_on_the_results": {"doubts": ["On a rigid slab the saddle has no imaginary mode, so its lowest one is left out of the rates."]}, "run_times": ["a search for a fragment's poses with the learned potential PET-MAD (87 atoms): 452 s on 16 vCPUs (AMD EPYC).", "a search for a step's saddles with the learned potential PET-MAD (87 atoms): 845 s on 16 vCPUs (Intel Xeon).", "rev-vdW-DF2 search for a saddle and its ends in our DFT code, with the learned potential PET-MAD choosing the steps, 2 runs (87 atoms): 355 to 1,841 s each on 16 vCPUs (AMD EPYC, Intel Xeon).", "rev-vdW-DF2 relaxation of a slab in our DFT code (84 atoms): 34 s on 16 vCPUs (Intel Xeon).", "rev-vdW-DF2 single point on a slab in our DFT code, with a search for lower electronic states, 3 runs (84 to 87 atoms): 63 to 629 s each on 16 vCPUs (AMD EPYC, Intel Xeon).", "r²SCAN+rVV10 single point on a slab in our DFT code, with a search for lower electronic states, 2 runs (84 to 87 atoms): 99 to 292 s each on 16 vCPUs (AMD EPYC, Intel Xeon).", "optB88-vdW single point on a slab in our DFT code, with a search for lower electronic states, 2 runs (84 to 87 atoms): 35 to 56 s each on 16 vCPUs (AMD EPYC).", "RPBE single point on a slab in our DFT code, with a search for lower electronic states, 2 runs (84 to 87 atoms): 31 to 83 s each on 16 vCPUs (AMD EPYC, Intel Xeon).", "searches for saddles and their ends with a learned potential, and not DFT (87 atoms): 18 s on one shared H100.", "rev-vdW-DF2 force constants of an adsorbate by finite differences in our DFT code (87 atoms): 972 s on 16 vCPUs (Intel Xeon)."]}